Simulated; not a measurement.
{"material": "amorphous Ta₂O₅ on SiGe₃", "family": "amorphous insulators on silicon, germanium and other cubic channels", "design": {"channel": "SiGe3", "host": "Ta", "guest": null, "share": 0.2, "nitrogen": 0}, "what": "one periodic stack of amorphous Ta₂O₅ and SiGe₃(001), with two interfaces", "formula": "Ta34Ge64O101Si24", "method": "A stack is periodic, with two abrupt interfaces on SiGe₃(001), and has no native oxide, interlayer, hydrogen or fixed charge. The insulator has just enough extra anions to take the electrons of the faces' cut bonds. The channel is an unstrained, ordered cell of eight atoms, and not a random alloy. The insulator was melted and quenched between the faces by the learned potential PET-MAD, with every mass set to 25 u, under restraints that keep the channel whole, its back bonds free of anions, the anions apart and the film unpolarised. Then r²SCAN relaxed it for up to about eight steps at one k-point, with the channel's inner planes held, and lined up the two sides by the potentials at their atoms. The insulator's edges are medians over 6 cells of the glass alone, which PET-MAD quenched and r²SCAN relaxed. They are from PBE0 with 1/ε∞ of exact exchange, in one snapshot of PET-MAD's zero-point and 300 K vibrations. The channel's edges are HSE06's at r²SCAN's lattice, with the valence edge raised as spin–orbit coupling raises r²SCAN's. The code is our DFT code, but for the channel's lattice and spin–orbit shift and the glass's ε∞, which are VASP's.", "check_against_measurements": {"summary": "This method failed its check, against internal photoemission from one group on 12 channels and photoemission from seven groups on silicon. Between channels, a change in the insulator's conduction edge over the channel's valence edge was 0.68 eV off (root mean square), where 0.5 was allowed and predicting no change gives 0.70. A change of insulator was 0.69 eV off for electrons, against 0.64, and 0.87 for holes, against 0.92. Without silica, both were about twice as far off as predicting no change. Against internal photoemission, the conduction edges of insulators other than silica lay 0.5 eV too low on silicon, on average, and 0.5 eV too high on germanium. Barriers for holes were 0.7 eV too high on average, and Al₂O₃'s and HfO₂'s on silicon 0.9 to 2.3 eV too high. Nine of the alloy channels weren't compared, SiGe among them. The channel's gap, which the barrier for electrons subtracts, is unchecked, as are the density, the permittivity and the bonds.", "properties": {}}, "caveats": ["The potential feels no long-range field, and it sets where the ions near the interface end up, and so the interface's dipole. Melting eight pairs again in r²SCAN moved their mean barriers by up to 0.7 eV, and the standard errors leave that out.", "A stack has a gap if r²SCAN gives it over 0.3 eV at its one k-point. The others are averaged in, and the mean is unsound if they are the majority.", "By our own rule, a cell is partly crystallised if its cations' strongest Bragg peak is over half a perfect crystal's. Glassy ones have 0.15 to 0.4 of it, and some lie between.", "The hybrid's gaps of these glasses can miss those of real films by about 2 eV either way. Silica's is 9.9 eV against a measured 8.9 (Afanas'ev and Stesmans, 2000)."], "this_stack": {"electron_barrier_ev": 1.151, "hole_barrier_ev": 3.711, "r2scan_gap_at_one_k_point_ev": 0.988}, "mean_of_all_stacks": {"electron_barrier_ev": 1.338, "hole_barrier_ev": 3.524, "percent_with_a_gap": 100.0}, "partly_crystallised": false, "strongest_bragg_peak_of_the_cations": 0.231, "mean_atom_of_the_channel_faces": {"bonds_to_insulator_anions": 2.0, "bonds_to_insulator_cations": 0.0, "bonds_along_the_face": 0.0, "share_with_under_four_bonds": 0.0}, "largest_force_left_ev_angstrom": 0.163, "quench_ps": 13.8, "structure_from_learned_potential": {"lattice_angstrom": [[11.229, 0.0, 0.0], [0.0, 11.229, 0.0], [0.0, 0.0, 34.15]], "sites_fractional": [["Ge", 0.9629, 0.9697, 0.4146], ["Ge", 0.2793, 0.2785, 0.4094], ["Ge", 0.013, 0.4988, 0.4107], ["Ge", 0.2973, 0.7956, 0.4139], ["Ge", 0.5007, 0.0027, 0.3995], ["Ge", 0.7045, 0.206, 0.4125], ["Ge", 0.5359, 0.553, 0.4143], ["Ge", 0.7568, 0.7582, 0.4016], ["Ge", 0.3703, 0.1343, 0.3654], ["Ge", 0.3792, 0.6341, 0.3713], ["Ge", 0.8633, 0.1164, 0.3711], ["Ge", 0.8875, 0.6247, 0.3677], ["Si", 0.1299, 0.3716, 0.3681], ["Si", 0.1297, 0.8838, 0.375], ["Si", 0.6251, 0.3827, 0.3761], ["Si", 0.6294, 0.8784, 0.3623], ["Si", 0.2454, 0.0014, 0.3299], ["Si", 0.2507, 0.5034, 0.3306], ["Si", 0.7515, 0.0015, 0.3261], ["Si", 0.7522, 0.4958, 0.3315], ["Ge", 0.9974, 0.2468, 0.3307], ["Ge", 0.0122, 0.7574, 0.3301], ["Ge", 0.5061, 0.2609, 0.3299], ["Ge", 0.5004, 0.7504, 0.3271], ["Ge", 0.1264, 0.1236, 0.2877], ["Ge", 0.3736, 0.3764, 0.2877], ["Ge", 0.1264, 0.6236, 0.2877], ["Ge", 0.3736, 0.8764, 0.2877], ["Ge", 0.6264, 0.1236, 0.2877], ["Ge", 0.8736, 0.3764, 0.2877], ["Ge", 0.6264, 0.6236, 0.2877], ["Ge", 0.8736, 0.8764, 0.2877], ["Ge", 0.0014, 0.9986, 0.2457], ["Ge", 0.2486, 0.2514, 0.2457], ["Ge", 0.0014, 0.4986, 0.2457], ["Ge", 0.2486, 0.7514, 0.2457], ["Ge", 0.5014, 0.9986, 0.2457], ["Ge", 0.7486, 0.2514, 0.2457], ["Ge", 0.5014, 0.4986, 0.2457], ["Ge", 0.7486, 0.7514, 0.2457], ["Ge", 0.3736, 0.1236, 0.2046], ["Ge", 0.3736, 0.6236, 0.2046], ["Ge", 0.8736, 0.1236, 0.2046], ["Ge", 0.8736, 0.6236, 0.2046], ["Si", 0.1264, 0.3764, 0.2046], ["Si", 0.1264, 0.8764, 0.2046], ["Si", 0.6264, 0.3764, 0.2046], ["Si", 0.6264, 0.8764, 0.2046], ["Si", 0.2486, 0.9986, 0.1644], ["Si", 0.2486, 0.4986, 0.1644], ["Si", 0.7486, 0.9986, 0.1644], ["Si", 0.7486, 0.4986, 0.1644], ["Ge", 0.0014, 0.2514, 0.1644], ["Ge", 0.0014, 0.7514, 0.1644], ["Ge", 0.5014, 0.2514, 0.1644], ["Ge", 0.5014, 0.7514, 0.1644], ["Ge", 0.1264, 0.1236, 0.1233], ["Ge", 0.3736, 0.3764, 0.1233], ["Ge", 0.1264, 0.6236, 0.1233], ["Ge", 0.3736, 0.8764, 0.1233], ["Ge", 0.6264, 0.1236, 0.1233], ["Ge", 0.8736, 0.3764, 0.1233], ["Ge", 0.6264, 0.6236, 0.1233], ["Ge", 0.8736, 0.8764, 0.1233], ["Ge", 0.0059, 0.9908, 0.0787], ["Ge", 0.2473, 0.2496, 0.081], ["Ge", 0.9974, 0.5044, 0.0791], ["Ge", 0.2437, 0.7506, 0.0805], ["Ge", 0.4993, 0.0023, 0.0844], ["Ge", 0.7582, 0.2416, 0.0828], ["Ge", 0.5027, 0.5018, 0.0819], ["Ge", 0.7503, 0.7503, 0.0798], ["Ge", 0.3744, 0.1173, 0.0427], ["Ge", 0.3699, 0.6246, 0.0408], ["Ge", 0.8764, 0.1144, 0.0387], ["Ge", 0.8668, 0.6242, 0.0345], ["Si", 0.125, 0.377, 0.0407], ["Si", 0.12, 0.8593, 0.0348], ["Si", 0.6358, 0.3724, 0.0474], ["Si", 0.6213, 0.8837, 0.045], ["Si", 0.2637, 0.9808, 0.0044], ["Si", 0.2836, 0.4635, 0.0055], ["Si", 0.7274, 0.0064, 0.002], ["Si", 0.7577, 0.4685, 0.0022], ["Ge", 0.9806, 0.2713, 0.0003], ["Ge", 0.0004, 0.718, 0.9831], ["Ge", 0.5031, 0.2599, 0.0077], ["Ge", 0.4718, 0.7857, 0.0059], ["O", 0.5434, 0.7547, 0.9603], ["Ta", 0.4092, 0.6773, 0.7874], ["O", 0.6707, 0.9132, 0.5979], ["O", 0.8722, 0.459, 0.6139], ["O", 0.523, 0.361, 0.6805], ["O", 0.474, 0.5633, 0.4627], ["Ta", 0.6375, 0.0205, 0.7469], ["Ta", 0.9717, 0.8095, 0.8199], ["O", 0.6487, 0.1153, 0.9839], ["O", 0.5334, 0.2816, 0.9564], ["O", 0.3523, 0.3719, 0.736], ["O", 0.5588, 0.1474, 0.7188], ["O", 0.0826, 0.1127, 0.6185], ["O", 0.3376, 0.486, 0.5181], ["Ta", 0.1085, 0.645, 0.8964], ["O", 0.8724, 0.3864, 0.9933], ["Ta", 0.2006, 0.2358, 0.6186], ["O", 0.1923, 0.0724, 0.9772], ["O", 0.3426, 0.0132, 0.8401], ["O", 0.9788, 0.6957, 0.8655], ["O", 0.8822, 0.149, 0.5653], ["Ta", 0.6353, 0.1586, 0.9263], ["Ta", 0.7459, 0.524, 0.5775], ["O", 0.6751, 0.496, 0.9641], ["O", 0.231, 0.996, 0.8994], ["O", 0.0758, 0.6139, 0.9533], ["O", 0.1183, 0.5164, 0.7145], ["O", 0.839, 0.206, 0.8521], ["O", 0.7166, 0.0537, 0.7957], ["O", 0.9249, 0.8953, 0.5809], ["O", 0.2326, 0.0203, 0.7589], ["O", 0.0538, 0.1794, 0.8817], ["O", 0.3858, 0.3684, 0.0148], ["O", 0.2319, 0.2086, 0.7962], ["Ta", 0.624, 0.7147, 0.7004], ["O", 0.3459, 0.3395, 0.8562], ["Ta", 0.3288, 0.3657, 0.8044], ["O", 0.2809, 0.2527, 0.6667], ["O", 0.4503, 0.2344, 0.7843], ["O", 0.8029, 0.757, 0.8177], ["Ta", 0.5249, 0.4607, 0.5044], ["O", 0.6397, 0.4789, 0.6178], ["Ta", 0.5173, 0.3021, 0.7327], ["O", 0.7661, 0.9181, 0.9668], ["O", 0.7307, 0.7502, 0.66], ["O", 0.4996, 0.7104, 0.743], ["O", 0.4799, 0.3117, 0.5266], ["O", 0.3745, 0.3753, 0.4315], ["Ta", 0.4823, 0.4763, 0.6416], ["O", 0.1789, 0.7879, 0.912], ["O", 0.0074, 0.0417, 0.4583], ["O", 0.976, 0.1644, 0.7899], ["O", 0.1851, 0.189, 0.4405], ["O", 0.0121, 0.2408, 0.9503], ["Ta", 0.7924, 0.8328, 0.6127], ["O", 0.3223, 0.495, 0.6664], ["O", 0.585, 0.2678, 0.887], ["Ta", 0.3059, 0.4, 0.9101], ["Ta", 0.5514, 0.8463, 0.9148], ["Ta", 0.2588, 0.8496, 0.8628], ["O", 0.655, 0.6594, 0.4257], ["O", 0.0042, 0.005, 0.9347], ["Ta", 0.6967, 0.6572, 0.844], ["O", 0.5221, 0.63, 0.6664], ["O", 0.6049, 0.5432, 0.5434], ["O", 0.8879, 0.9454, 0.8613], ["Ta", 0.3551, 0.0746, 0.7927], ["O", 0.82, 0.4361, 0.5357], ["Ta", 0.3222, 0.3315, 0.5492], ["Ta", 0.9004, 0.0715, 0.6832], ["O", 0.8566, 0.8565, 0.4289], ["O", 0.4116, 0.4234, 0.5965], ["O", 0.788, 0.6806, 0.5828], ["Ta", 0.1103, 0.1459, 0.7585], ["O", 0.9332, 0.9422, 0.7878], ["O", 0.5438, 0.0135, 0.9172], ["O", 0.8751, 0.9395, 0.6541], ["Ta", 0.994, 0.0461, 0.5741], ["Ta", 0.8733, 0.9272, 0.9201], ["Ta", 0.8646, 0.0711, 0.8212], ["O", 0.366, 0.8923, 0.9858], ["Ta", 0.1097, 0.5626, 0.7672], ["O", 0.8738, 0.2134, 0.6538], ["O", 0.2267, 0.2538, 0.5131], ["O", 0.1277, 0.2816, 0.7304], ["O", 0.9459, 0.4851, 0.7702], ["O", 0.7786, 0.2258, 0.4581], ["O", 0.0318, 0.7068, 0.7811], ["O", 0.0989, 0.0569, 0.5311], ["O", 0.597, 0.098, 0.4276], ["O", 0.4075, 0.9036, 0.4272], ["O", 0.4633, 0.4721, 0.91], ["O", 0.1798, 0.3627, 0.5843], ["Ta", 0.231, 0.588, 0.4842], ["O", 0.4197, 0.8097, 0.8877], ["O", 0.1303, 0.532, 0.4437], ["O", 0.3236, 0.19, 0.586], ["O", 0.9481, 0.4231, 0.888], ["O", 0.7324, 0.5326, 0.8052], ["O", 0.2602, 0.6381, 0.7627], ["O", 0.1141, 0.8899, 0.8365], ["O", 0.7606, 0.298, 0.9276], ["O", 0.5491, 0.6848, 0.8253], ["O", 0.2208, 0.6799, 0.8533], ["O", 0.6632, 0.4156, 0.4779], ["O", 0.1812, 0.4865, 0.8902], ["O", 0.9238, 0.7793, 0.9411], ["O", 0.785, 0.081, 0.7204], ["Ta", 0.9195, 0.3739, 0.6567], ["O", 0.4227, 0.5027, 0.7987], ["Ta", 0.2277, 0.3942, 0.6961], ["O", 0.0393, 0.0658, 0.7121], ["O", 0.7754, 0.0737, 0.9131], ["O", 0.1785, 0.4441, 0.7994], ["O", 0.1314, 0.628, 0.5201], ["O", 0.9825, 0.2802, 0.4943], ["Ta", 0.621, 0.4193, 0.9163], ["Ta", 0.0958, 0.1629, 0.4862], ["Ta", 0.7874, 0.4858, 0.7563], ["O", 0.8475, 0.4254, 0.7014], ["O", 0.086, 0.3606, 0.6562], ["O", 0.4916, 0.9934, 0.7722], ["O", 0.2704, 0.7372, 0.4612], ["O", 0.2629, 0.2462, 0.9251], ["O", 0.692, 0.5298, 0.8827], ["O", 0.3484, 0.811, 0.8108], ["Ta", 0.9162, 0.2762, 0.8996], ["O", 0.7312, 0.6199, 0.7288], ["O", 0.6424, 0.8804, 0.719], ["O", 0.277, 0.4782, 0.9593], ["Ta", 0.149, 0.1139, 0.9228], ["Ta", 0.8318, 0.3639, 0.4843], ["O", 0.6588, 0.3654, 0.7514], ["O", 0.8975, 0.4552, 0.4449], ["O", 0.6852, 0.789, 0.8877]]}, "structure_after_r2scan": {"lattice_angstrom": [[11.229, 0.0, 0.0], [0.0, 11.229, 0.0], [0.0, 0.0, 34.15]], "sites_fractional": [["Ge", 0.9567, 0.9607, 0.4141], ["Ge", 0.2747, 0.2571, 0.4147], ["Ge", 0.0071, 0.4955, 0.4111], ["Ge", 0.2957, 0.7952, 0.4126], ["Ge", 0.5002, 0.997, 0.3989], ["Ge", 0.7023, 0.1976, 0.4092], ["Ge", 0.5354, 0.5563, 0.4124], ["Ge", 0.753, 0.7521, 0.4019], ["Ge", 0.3694, 0.1293, 0.3659], ["Ge", 0.3795, 0.6375, 0.3701], ["Ge", 0.8646, 0.1111, 0.3702], ["Ge", 0.8848, 0.6209, 0.3674], ["Si", 0.137, 0.3723, 0.3722], ["Si", 0.1269, 0.8815, 0.3754], ["Si", 0.6253, 0.3805, 0.376], ["Si", 0.6304, 0.8752, 0.3626], ["Si", 0.2426, 0.9996, 0.3295], ["Si", 0.2511, 0.5025, 0.3306], ["Si", 0.7506, 0.999, 0.3255], ["Si", 0.7503, 0.4932, 0.3307], ["Ge", 0.002, 0.2481, 0.3317], ["Ge", 0.0105, 0.7556, 0.3299], ["Ge", 0.5043, 0.26, 0.3298], ["Ge", 0.5016, 0.7517, 0.326], ["Ge", 0.1264, 0.1236, 0.2877], ["Ge", 0.3736, 0.3764, 0.2877], ["Ge", 0.1264, 0.6236, 0.2877], ["Ge", 0.3736, 0.8764, 0.2877], ["Ge", 0.6264, 0.1236, 0.2877], ["Ge", 0.8736, 0.3764, 0.2877], ["Ge", 0.6264, 0.6236, 0.2877], ["Ge", 0.8736, 0.8764, 0.2877], ["Ge", 0.0014, 0.9986, 0.2457], ["Ge", 0.2486, 0.2514, 0.2457], ["Ge", 0.0014, 0.4986, 0.2457], ["Ge", 0.2486, 0.7514, 0.2457], ["Ge", 0.5014, 0.9986, 0.2457], ["Ge", 0.7486, 0.2514, 0.2457], ["Ge", 0.5014, 0.4986, 0.2457], ["Ge", 0.7486, 0.7514, 0.2457], ["Ge", 0.3736, 0.1236, 0.2046], ["Ge", 0.3736, 0.6236, 0.2046], ["Ge", 0.8736, 0.1236, 0.2046], ["Ge", 0.8736, 0.6236, 0.2046], ["Si", 0.1264, 0.3764, 0.2046], ["Si", 0.1264, 0.8764, 0.2046], ["Si", 0.6264, 0.3764, 0.2046], ["Si", 0.6264, 0.8764, 0.2046], ["Si", 0.2486, 0.9986, 0.1644], ["Si", 0.2486, 0.4986, 0.1644], ["Si", 0.7486, 0.9986, 0.1644], ["Si", 0.7486, 0.4986, 0.1644], ["Ge", 0.0014, 0.2514, 0.1644], ["Ge", 0.0014, 0.7514, 0.1644], ["Ge", 0.5014, 0.2514, 0.1644], ["Ge", 0.5014, 0.7514, 0.1644], ["Ge", 0.1264, 0.1236, 0.1233], ["Ge", 0.3736, 0.3764, 0.1233], ["Ge", 0.1264, 0.6236, 0.1233], ["Ge", 0.3736, 0.8764, 0.1233], ["Ge", 0.6264, 0.1236, 0.1233], ["Ge", 0.8736, 0.3764, 0.1233], ["Ge", 0.6264, 0.6236, 0.1233], ["Ge", 0.8736, 0.8764, 0.1233], ["Ge", 0.0027, 0.9944, 0.0788], ["Ge", 0.2452, 0.2516, 0.081], ["Ge", 0.9943, 0.5055, 0.0788], ["Ge", 0.2424, 0.7523, 0.0806], ["Ge", 0.4978, 0.0031, 0.0842], ["Ge", 0.7569, 0.2431, 0.0825], ["Ge", 0.5006, 0.5034, 0.0817], ["Ge", 0.7487, 0.7513, 0.0799], ["Ge", 0.371, 0.1184, 0.0421], ["Ge", 0.3674, 0.6265, 0.0398], ["Ge", 0.8732, 0.1161, 0.0369], ["Ge", 0.8611, 0.625, 0.0335], ["Si", 0.1204, 0.3771, 0.0396], ["Si", 0.1192, 0.8658, 0.0352], ["Si", 0.6339, 0.3739, 0.0468], ["Si", 0.6188, 0.8825, 0.0442], ["Si", 0.2613, 0.9836, 0.003], ["Si", 0.2792, 0.4652, 0.0054], ["Si", 0.7241, 0.0047, 0.0015], ["Si", 0.7524, 0.4689, 0.0006], ["Ge", 0.9749, 0.274, 0.9984], ["Ge", 0.999, 0.7288, 0.9864], ["Ge", 0.4994, 0.2621, 0.0085], ["Ge", 0.4684, 0.7875, 0.005], ["O", 0.533, 0.7547, 0.9582], ["Ta", 0.3869, 0.674, 0.7822], ["O", 0.6242, 0.9038, 0.5897], ["O", 0.8277, 0.4574, 0.6057], ["O", 0.488, 0.3639, 0.6756], ["O", 0.4495, 0.5436, 0.4572], ["Ta", 0.615, 0.0241, 0.7366], ["Ta", 0.9527, 0.8073, 0.8211], ["O", 0.6409, 0.1117, 0.9836], ["O", 0.5294, 0.2803, 0.9566], ["O", 0.3167, 0.3683, 0.7298], ["O", 0.5423, 0.1601, 0.7131], ["O", 0.0223, 0.1103, 0.6198], ["O", 0.3106, 0.4557, 0.5122], ["Ta", 0.0994, 0.662, 0.8998], ["O", 0.8674, 0.3887, 0.9902], ["Ta", 0.1534, 0.2248, 0.6148], ["O", 0.1935, 0.0721, 0.9735], ["O", 0.3246, 0.0129, 0.8319], ["O", 0.967, 0.7062, 0.8686], ["O", 0.824, 0.1248, 0.5626], ["Ta", 0.6336, 0.1591, 0.927], ["Ta", 0.6895, 0.5071, 0.5656], ["O", 0.6677, 0.4954, 0.9625], ["O", 0.23, 0.008, 0.8943], ["O", 0.0825, 0.6288, 0.9569], ["O", 0.0894, 0.5227, 0.7103], ["O", 0.8187, 0.1919, 0.8498], ["O", 0.6976, 0.0519, 0.7852], ["O", 0.8723, 0.8695, 0.5647], ["O", 0.2041, 0.0212, 0.7514], ["O", 0.0435, 0.1751, 0.8787], ["O", 0.3837, 0.3717, 0.013], ["O", 0.2045, 0.2075, 0.7895], ["Ta", 0.5962, 0.7193, 0.693], ["O", 0.3159, 0.3496, 0.8526], ["Ta", 0.2975, 0.3628, 0.8005], ["O", 0.2353, 0.2515, 0.6621], ["O", 0.423, 0.2364, 0.779], ["O", 0.7871, 0.7462, 0.8175], ["Ta", 0.4834, 0.3971, 0.487], ["O", 0.5974, 0.4638, 0.6102], ["Ta", 0.4863, 0.3097, 0.7284], ["O", 0.7635, 0.9185, 0.9655], ["O", 0.707, 0.7545, 0.6531], ["O", 0.473, 0.7042, 0.7368], ["O", 0.45, 0.2787, 0.527], ["O", 0.3873, 0.3139, 0.4469], ["Ta", 0.4473, 0.4755, 0.6367], ["O", 0.1717, 0.8069, 0.9112], ["O", 0.9968, 0.0232, 0.4597], ["O", 0.9476, 0.1604, 0.7846], ["O", 0.1604, 0.1811, 0.4406], ["O", 0.0027, 0.2401, 0.9479], ["Ta", 0.7461, 0.818, 0.6], ["O", 0.2877, 0.4969, 0.6615], ["O", 0.573, 0.2656, 0.8876], ["Ta", 0.2879, 0.4094, 0.9085], ["Ta", 0.5403, 0.8438, 0.9123], ["Ta", 0.2473, 0.8568, 0.8596], ["O", 0.6495, 0.658, 0.4282], ["O", 0.0058, 0.0025, 0.9322], ["Ta", 0.6719, 0.6481, 0.8402], ["O", 0.496, 0.6299, 0.6594], ["O", 0.5624, 0.4947, 0.531], ["O", 0.8635, 0.9442, 0.8596], ["Ta", 0.3293, 0.0743, 0.7843], ["O", 0.7909, 0.4236, 0.5292], ["Ta", 0.2987, 0.3142, 0.5487], ["Ta", 0.8812, 0.0742, 0.6685], ["O", 0.8526, 0.8473, 0.4291], ["O", 0.3703, 0.4139, 0.5934], ["O", 0.7173, 0.6689, 0.5718], ["Ta", 0.0787, 0.1438, 0.7513], ["O", 0.916, 0.9359, 0.7866], ["O", 0.5561, 0.011, 0.9128], ["O", 0.8538, 0.9527, 0.6323], ["Ta", 0.9347, 0.0244, 0.5743], ["Ta", 0.8712, 0.9301, 0.9192], ["Ta", 0.8392, 0.065, 0.8157], ["O", 0.3642, 0.8953, 0.9846], ["Ta", 0.0826, 0.5617, 0.7637], ["O", 0.8274, 0.225, 0.6509], ["O", 0.2084, 0.2246, 0.5133], ["O", 0.0905, 0.2852, 0.7261], ["O", 0.9158, 0.4901, 0.7636], ["O", 0.7845, 0.2038, 0.4538], ["O", 0.0114, 0.7029, 0.7827], ["O", 0.0547, 0.0551, 0.5367], ["O", 0.5902, 0.0983, 0.4266], ["O", 0.4053, 0.9018, 0.4272], ["O", 0.4488, 0.4712, 0.9085], ["O", 0.1413, 0.3471, 0.5795], ["Ta", 0.2257, 0.5899, 0.4846], ["O", 0.4073, 0.8193, 0.8842], ["O", 0.1153, 0.5314, 0.4477], ["O", 0.2834, 0.1736, 0.5869], ["O", 0.9297, 0.4093, 0.8812], ["O", 0.705, 0.5297, 0.7998], ["O", 0.2336, 0.6363, 0.7599], ["O", 0.097, 0.8903, 0.8355], ["O", 0.7504, 0.3013, 0.9259], ["O", 0.5243, 0.6783, 0.8205], ["O", 0.2112, 0.6855, 0.8554], ["O", 0.6404, 0.3727, 0.47], ["O", 0.1596, 0.4983, 0.8923], ["O", 0.9254, 0.7837, 0.9423], ["O", 0.7612, 0.0553, 0.705], ["Ta", 0.8784, 0.3844, 0.6497], ["O", 0.3948, 0.4965, 0.7913], ["Ta", 0.1906, 0.3961, 0.6904], ["O", 0.0069, 0.0689, 0.7043], ["O", 0.7872, 0.086, 0.917], ["O", 0.148, 0.4428, 0.7959], ["O", 0.1409, 0.6394, 0.523], ["O", 0.9646, 0.2696, 0.4952], ["Ta", 0.607, 0.4171, 0.9156], ["Ta", 0.0737, 0.1483, 0.4883], ["Ta", 0.7581, 0.4969, 0.7493], ["O", 0.8091, 0.4451, 0.6939], ["O", 0.0456, 0.3677, 0.6513], ["O", 0.4676, 0.0006, 0.7627], ["O", 0.2666, 0.7356, 0.4595], ["O", 0.2512, 0.2543, 0.9227], ["O", 0.6733, 0.5231, 0.8789], ["O", 0.328, 0.8079, 0.8062], ["Ta", 0.9032, 0.2653, 0.8967], ["O", 0.7063, 0.6392, 0.7253], ["O", 0.5955, 0.8845, 0.7081], ["O", 0.2679, 0.4794, 0.959], ["Ta", 0.1435, 0.1178, 0.9202], ["Ta", 0.8164, 0.3484, 0.4797], ["O", 0.6261, 0.3799, 0.7449], ["O", 0.885, 0.4425, 0.4415], ["O", 0.6628, 0.7743, 0.8842]]}, "definitions": "The barrier for holes is the channel's valence edge less the insulator's, and that for electrons is the insulator's conduction edge less the channel's. By our own rule, the glass's valence edge passes over one filled level for every 20 anions, which in oxides usually puts it 0.2 to 0.7 eV under the highest, and with nitrogen can put it further. Its conduction edge passes over up to as many empty levels that are spread over fewer than ten atoms.", "run_times": ["r²SCAN and HSE06 on the channel's crystal in our DFT code (8 atoms): 227 s on 16 vCPUs (AMD EPYC).", "melt, quench and vibrations of the glass with PET-MAD, 6 runs (98 atoms): 900 to 1,981 s each on 4 vCPUs (AMD EPYC, Intel Xeon).", "r²SCAN relaxation of the glass in our DFT code, 6 runs (98 atoms): 135 to 507 s each on 16 vCPUs (AMD EPYC, Intel Xeon).", "levels of the glass in our DFT code, once with HSE06 and twice with dielectric-dependent PBE0, 6 runs (98 atoms): 205 to 414 s each on 16 vCPUs (AMD EPYC).", "melt and quench of the insulator on the channel with PET-MAD, 10 runs (223 atoms): 582 to 1,497 s each on 16 vCPUs (AMD EPYC, Intel Xeon).", "r²SCAN relaxation of the stack in our DFT code, 10 runs (223 atoms): 195 to 1,107 s each on 16 vCPUs (AMD EPYC, Intel Xeon)."]}